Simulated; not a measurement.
{"subject": "A substitution in water: the Si–O bond of C[Si]1(C)O[Si](C)(C)O[Si:1](C)(C)[O:2][Si](C)(C)O1, attacked in water by OH⁻, with 3 further water molecules", "context": "The etchant is met in TMAH, KOH and ammonia baths. Clusters and etchants are crossed systematically, so this needn't be a workable etch, and one step's rate isn't a film's etch rate.", "cluster_smiles": "C[Si]1(C)O[Si](C)(C)O[Si:1](C)(C)[O:2][Si](C)(C)O1", "etchant_smiles": "[OH-:3]", "numbered_atoms": "1 is the centre, 2 leaves it, and 3 or an atom like it attacks. Protons on N, O, S and halogens are free to move, so the names are of the starting forms.", "total_charge": -1, "method": {"search": "A learned potential (OrbMol-v2), with a correction for the solvent that we fitted to DFT, searched at random for the complexes, intermediates and saddles, with protons passing directly or by way of the other molecules. It kept only paths on which the named etchant breaks the named bond, though a water may bind the centre too, and which leave the cluster's other bonds whole. So an attack by another of the molecules, on another bond or on a capping group may be faster. Most of that search ran on a quicker network that we taught to copy the potential, which then refined the lowest. All structures are closed shells, so no path by way of radicals, or of the solid's own electrons and holes, was searched.", "structures_and_vibrations": "B3LYP-D4 in PySCF, in a C-PCM continuum of water with SMD's radii (but at least 2 Å for metals), then converged the lowest candidates, followed each saddle downhill to both its ends by relaxations in short steps, and gave the vibrations, by differences of its forces. Its basis is def2-SVP on H to F, and def2-TZVP on heavier atoms without the main groups' f functions, with diffuse functions on N, chalcogens and halogens. Every structure, vibration and energy here is from DFT or beyond. ", "energies": "Final energies are single points by PySCF, in the def2-TZVPD basis with density fitting, in SMD's continuum of water at 25 °C, with SMD18's radii for Br and I and at least 2 Å for each metal. Elements past Kr have def2's scalar-relativistic core potentials, and there is no other relativity, no spin–orbit coupling and no counterpoise correction. The second continuum is C-PCM, with 1.2 times the van der Waals radii (1.32 Å for H, and at least 2.4 Å for metals) and no surface tensions. The values in a vacuum are on the same structures. There most ions with two or more negative charges don't bind their last electrons, which only the basis holds in.", "charges_and_bond_orders": "Charges, Wiberg's bond orders (both in intrinsic atomic orbitals) and frontier levels are ωB97M-V's in SMD. Atoms are numbered by their lines in that point's own structure, and angles are in degrees.", "free_energies": "A free energy adds to each method's energy the zero-point and thermal terms of a rigid rotor and harmonic oscillator, with Grimme's free-rotor entropy for soft modes, at 1 mol/L. Each state is the lowest arrangement that was found for it, with no symmetry number or entropy of conformers, so values are for one bond. Changes of conformer and of hydrogen bonds, the moves of protons away from an intermediate's centre or within the reactants' and products' complexes, and a metal's uptake of water are all taken to be fast.", "barriers_and_rates": "The barrier is the largest rise in free energy along the path, from the separate reactants, their complex, or any intermediate that is reached before that rise's top. B3LYP-D4, with estimated thermal terms, judges which minima off the path are so reached. But where such a minimum seemed deep enough to raise the barrier, and its way in lay within about 30 kJ/mol of that top, ωB97M-V at 25 °C settles it for all methods. Every method's barrier is along the path that is lowest by ωB97M-V, which needn't be its own lowest. Rates are Eyring's, with no tunnelling or recrossing. The continuum is that of pure water at 25 °C at every temperature, which is a rough stand-in for a hot or concentrated bath, and its own entropy is counted in the energy. Bringing molecules together costs a gas's entropy here, so a barrier from the separate reactants probably grows too fast with temperature, by roughly 15 kJ/mol in 100 K, and these rates give no reliable activation energy."}, "known_errors": "These calculations missed their check against measurements, in every method. On 31 measured rates of molecules in water, ωB97M-V's barriers are 13 kJ/mol (17%) off on average, which is over a hundredfold in rate. It orders 49 of 53 clearly different pairs of molecules' rates rightly, but its differences are about as far off as the measured ones are large. Against 19 etch rates of Si, Ge and their compounds, each taken as one site's barrier, it's 27 kJ/mol (30%) off, and orders only 16 of 21 clear pairs rightly, so it doesn't predict selectivities. Its 22 activation energies are 30 kJ/mol (51%) too low on average. No molecule tested an oxidation, fluoride's attack on Si, or any bond of Si or Ge but Si–O, and nothing tested HfO₂, ZrO₂, a low-k film or any III–V compound but AlN. For Si–O bonds, ωB97M-V's barriers are 13 kJ/mol (19%) too high on average for four methylsiloxanes with H₃O⁺ and OH⁻, but 30 (30%) too low against six etch rates of silica. Water's own path also runs in such a bath, so a barrier above water's doesn't mean that this etchant slows the step. In our own tests, three new searches in place of the one, with an earlier and less thorough way of following them up, moved 102 barriers by 4 kJ/mol (6%) on average, 13 of them by over 10, and by at most 26. Converging and vibrating the structures again in a triple-zeta basis on every atom moved 21 smaller cases' barriers by 1.2 kJ/mol (1.4%) on average, and by at most 4. The forces leave out the grid's response. Adding it, on a finer grid, moved 34 structures' free energies by 0.3 kJ/mol on average (0.4% of a typical barrier), and by at most 3.", "separate_reactants": {"about": "The zero of every level is the cluster alone at 1 mol/L, and the etchant together with its waters at 1 mol/L, each in the continuum.", "cluster": {"centre": "Si9", "centre's_charge": 1.72, "centre's_neighbours": [{"atoms": "Si9–O12", "group": "O(Si), which leaves", "length_ang": 1.652, "bond_order": 0.72, "charge": -1.0, "hydrogen_bonds_accepted": 0}, {"atoms": "Si9–O8", "group": "O(Si)", "length_ang": 1.651, "bond_order": 0.72, "charge": -1.0, "hydrogen_bonds_accepted": 0, "angle_from_the_leaving_atom": 108}, {"atoms": "Si9–C10", "group": "CH₃", "length_ang": 1.853, "bond_order": 0.82, "charge": -0.92, "angle_from_the_leaving_atom": 109}, {"atoms": "Si9–C11", "group": "CH₃", "length_ang": 1.855, "bond_order": 0.81, "charge": -0.92, "angle_from_the_leaving_atom": 108}], "highest_filled_eV": -10.013, "lowest_empty_eV": 0.887}, "etchant_with_its_waters": {"molecules": "OH⁻ + 3 H₂O", "highest_filled_eV": -9.85}}, "mechanism": "associative: the centre takes a new group, and the bond breaks afterwards", "lowest_path_found": [{"point": "the reactants' complex", "molecules": "Si₄C₈H₂₄O₄ + OH⁻ + 3 H₂O", "free_energy_at_25_C_kJ_per_mol": {"ωB97M-V": 32.9, "PBE0-D3(BJ)": 35.2, "r²SCAN-D4": 31.1, "LC-ωPBE-D3(BJ)": 38.4, "ωB97M-V in C-PCM": 43.3}, "energy_without_thermal_terms_by_ωB97M-V_kJ_per_mol": -43.1, "centre": "Si9", "centre's_charge": 1.7, "centre's_neighbours": [{"atoms": "Si9–O12", "group": "O(Si), which leaves", "length_ang": 1.659, "bond_order": 0.71, "charge": -0.99, "hydrogen_bonds_accepted": 1}, {"atoms": "Si9–O8", "group": "O(Si)", "length_ang": 1.659, "bond_order": 0.72, "charge": -0.98, "hydrogen_bonds_accepted": 1, "angle_from_the_leaving_atom": 108}, {"atoms": "Si9–C10", "group": "CH₃", "length_ang": 1.856, "bond_order": 0.81, "charge": -0.92, "angle_from_the_leaving_atom": 110}, {"atoms": "Si9–C11", "group": "CH₃", "length_ang": 1.849, "bond_order": 0.83, "charge": -0.91, "angle_from_the_leaving_atom": 108}]}, {"point": "saddle 1", "what": "Between the two ends of its descents, Si9–O17 forms.", "unstable_mode_per_cm": "137i", "that_mode_mostly_changes": ["Si9–O17"], "free_energy_at_25_C_kJ_per_mol": {"ωB97M-V": 72.6, "PBE0-D3(BJ)": 81.6, "r²SCAN-D4": 74.5, "LC-ωPBE-D3(BJ)": 81.6, "ωB97M-V in C-PCM": 76.1}, "energy_without_thermal_terms_by_ωB97M-V_kJ_per_mol": 2.4, "centre": "Si9", "centre's_charge": 1.65, "centre's_neighbours": [{"atoms": "Si9–O12", "group": "O(Si), which leaves", "length_ang": 1.721, "bond_order": 0.61, "charge": -1.02, "hydrogen_bonds_accepted": 0}, {"atoms": "Si9–O8", "group": "O(Si)", "length_ang": 1.678, "bond_order": 0.68, "charge": -0.97, "hydrogen_bonds_accepted": 1, "angle_from_the_leaving_atom": 98}, {"atoms": "Si9–C10", "group": "CH₃", "length_ang": 1.874, "bond_order": 0.81, "charge": -0.88, "angle_from_the_leaving_atom": 98}, {"atoms": "Si9–C11", "group": "CH₃", "length_ang": 1.869, "bond_order": 0.82, "charge": -0.88, "angle_from_the_leaving_atom": 97}, {"atoms": "Si9–O17", "group": "OH", "length_ang": 2.354, "bond_order": 0.21, "charge": -0.88, "hydrogen_bonds_accepted": 2, "angle_from_the_leaving_atom": 178}], "other_imaginary_modes_counted_as_real_per_cm": ["28i"]}, {"point": "intermediate 1", "what": "an adduct", "molecules": "Si₄C₈H₂₅O₅⁻ + 3 H₂O", "free_energy_at_25_C_kJ_per_mol": {"ωB97M-V": 61.6, "PBE0-D3(BJ)": 74.1, "r²SCAN-D4": 67.6, "LC-ωPBE-D3(BJ)": 71.3, "ωB97M-V in C-PCM": 66.8}, "energy_without_thermal_terms_by_ωB97M-V_kJ_per_mol": -16.7, "centre": "Si9", "centre's_charge": 1.63, "centre's_neighbours": [{"atoms": "Si9–O12", "group": "O(Si), which leaves", "length_ang": 1.859, "bond_order": 0.45, "charge": -1.0, "hydrogen_bonds_accepted": 1}, {"atoms": "Si9–O8", "group": "O(Si)", "length_ang": 1.706, "bond_order": 0.64, "charge": -0.97, "hydrogen_bonds_accepted": 1, "angle_from_the_leaving_atom": 91}, {"atoms": "Si9–C10", "group": "CH₃", "length_ang": 1.893, "bond_order": 0.79, "charge": -0.88, "angle_from_the_leaving_atom": 91}, {"atoms": "Si9–C11", "group": "CH₃", "length_ang": 1.889, "bond_order": 0.8, "charge": -0.88, "angle_from_the_leaving_atom": 89}, {"atoms": "Si9–O17", "group": "OH", "length_ang": 1.863, "bond_order": 0.48, "charge": -0.9, "hydrogen_bonds_accepted": 1, "angle_from_the_leaving_atom": 177}]}, {"point": "saddle 2", "what": "Between the two ends of its descents, Si9–O12 breaks.", "unstable_mode_per_cm": "113i", "that_mode_mostly_changes": ["Si9–O12"], "free_energy_at_25_C_kJ_per_mol": {"ωB97M-V": 83.0, "PBE0-D3(BJ)": 94.8, "r²SCAN-D4": 87.3, "LC-ωPBE-D3(BJ)": 95.4, "ωB97M-V in C-PCM": 88.1}, "energy_without_thermal_terms_by_ωB97M-V_kJ_per_mol": 3.5, "centre": "Si9", "centre's_charge": 1.67, "centre's_neighbours": [{"atoms": "Si9–O12", "group": "O(Si), which leaves", "length_ang": 2.311, "bond_order": 0.21, "charge": -1.02, "hydrogen_bonds_accepted": 1}, {"atoms": "Si9–O8", "group": "O(Si)", "length_ang": 1.667, "bond_order": 0.69, "charge": -0.99, "hydrogen_bonds_accepted": 0, "angle_from_the_leaving_atom": 85}, {"atoms": "Si9–C10", "group": "CH₃", "length_ang": 1.872, "bond_order": 0.82, "charge": -0.88, "angle_from_the_leaving_atom": 80}, {"atoms": "Si9–C11", "group": "CH₃", "length_ang": 1.876, "bond_order": 0.8, "charge": -0.89, "angle_from_the_leaving_atom": 82}, {"atoms": "Si9–O17", "group": "OH", "length_ang": 1.746, "bond_order": 0.62, "charge": -0.95, "hydrogen_bonds_accepted": 0, "angle_from_the_leaving_atom": 175}]}, {"point": "the products' complex", "molecules": "Si₄C₈H₂₅O₅⁻ + 3 H₂O", "free_energy_at_25_C_kJ_per_mol": {"ωB97M-V": 16.6, "PBE0-D3(BJ)": 15.8, "r²SCAN-D4": 10.4, "LC-ωPBE-D3(BJ)": 22.6, "ωB97M-V in C-PCM": 15.8}, "energy_without_thermal_terms_by_ωB97M-V_kJ_per_mol": -57.9, "centre": "Si9", "centre's_charge": 1.68, "centre's_neighbours": [{"atoms": "Si9–O12", "group": "OH(Si), which leaves", "length_ang": 3.603, "bond_order": 0, "charge": -0.92, "hydrogen_bonds_accepted": 1}, {"atoms": "Si9–O8", "group": "O(Si)", "length_ang": 1.668, "bond_order": 0.69, "charge": -1.0, "hydrogen_bonds_accepted": 0}, {"atoms": "Si9–C10", "group": "CH₃", "length_ang": 1.868, "bond_order": 0.78, "charge": -0.92}, {"atoms": "Si9–C11", "group": "CH₃", "length_ang": 1.87, "bond_order": 0.78, "charge": -0.93}, {"atoms": "Si9–O17", "group": "O", "length_ang": 1.619, "bond_order": 0.88, "charge": -1.01, "hydrogen_bonds_accepted": 3}], "imaginary_modes_counted_as_real_per_cm": ["6i"]}], "barrier": {"at_25_C_kJ_per_mol": {"ωB97M-V": 83.0, "PBE0-D3(BJ)": 94.8, "r²SCAN-D4": 87.3, "LC-ωPBE-D3(BJ)": 95.4, "ωB97M-V in C-PCM": 88.1}, "range_over_the_methods_kJ_per_mol": 12.4, "that_range_as_percent_of_ωB97M-V's_barrier": 15, "by_ωB97M-V_it_runs": "from the separate reactants to saddle 2", "its_parts_by_ωB97M-V_kJ_per_mol": {"energy_in_a_vacuum": -55.0, "the_continuum": 58.5, "zero_point_energy": 17.0, "thermal_enthalpy": -4.3, "minus_T_times_entropy": 66.8}, "the_same_rise_by_the_structures'_B3LYP-D4_kJ_per_mol": 100.1}, "rates": [{"celsius": 25, "barrier_by_ωB97M-V_kJ_per_mol": 83.0, "log10_of_the_rate_per_second_with_1_mol_per_L_of_etchant": {"ωB97M-V": -1.8, "PBE0-D3(BJ)": -3.8, "r²SCAN-D4": -2.5, "LC-ωPBE-D3(BJ)": -3.9, "ωB97M-V in C-PCM": -2.6}, "log10_of_the_dilute_rate_constant_from_the_separate_reactants_by_ωB97M-V_L_per_mol_s": -1.8}, {"celsius": 80, "barrier_by_ωB97M-V_kJ_per_mol": 94.9, "log10_of_the_rate_per_second_with_1_mol_per_L_of_etchant": {"ωB97M-V": -1.2, "PBE0-D3(BJ)": -2.9, "r²SCAN-D4": -1.8, "LC-ωPBE-D3(BJ)": -3.0, "ωB97M-V in C-PCM": -1.9}}], "net_reaction": {"about": "That bond's reaction with the neutral reagent, between separate molecules in the continuum with no explicit water, each at 1 mol/L but for water, which is pure. Against eight measured equilibria, ωB97M-V's net reactions are 28 kJ/mol (109%) too favourable for the four in which HF replaces a borate's OH, and 6 (47%) off on average for the rest.", "smiles": "C[Si]1(C)O[Si](C)(C)O[Si](C)(C)O[Si](C)(C)O1 + O >> C[Si](C)(O)O[Si](C)(C)O[Si](C)(C)O[Si](C)(C)O", "free_energy_at_25_C_kJ_per_mol": {"ωB97M-V": 30.9, "PBE0-D3(BJ)": 28.2, "r²SCAN-D4": 27.6, "LC-ωPBE-D3(BJ)": 32.8, "ωB97M-V in C-PCM": 30.9}, "energy_without_thermal_terms_by_ωB97M-V_kJ_per_mol": -1.2}, "starts_in_the_search": 9448, "series": ["C[Si]1(C)O[Si](C)(C)O[Si:1](C)(C)[O:2][Si](C)(C)O1 with each etchant"], "structures_ang": {"the separate cluster": ["C 1.148 -1.465 -2.537", "Si -0.478 -1.231 -1.677", "C -1.889 -2.091 -2.514", "O -0.325 -1.808 -0.136", "Si -0.747 -1.422 1.413", "C -0.209 -2.813 2.513", "C -2.565 -1.064 1.508", "O 0.065 -0.047 1.837", "Si 1.383 0.842 1.393", "C 1.579 2.221 2.615", "C 2.876 -0.251 1.265", "O 1.089 1.478 -0.104", "Si -0.165 1.811 -1.124", "C -1.462 2.797 -0.237", "C 0.524 2.667 -2.615", "O -0.845 0.377 -1.585", "H 1.414 -2.534 -2.589", "H 1.106 -1.072 -3.566", "H 1.952 -0.937 -1.999", "H -2.020 -1.722 -3.545", "H -1.708 -3.178 -2.560", "H -2.829 -1.923 -1.964", "H -0.729 -3.748 2.250", "H 0.876 -2.983 2.420", "H -0.431 -2.582 3.567", "H -2.858 -0.789 2.535", "H -3.152 -1.947 1.209", "H -2.832 -0.230 0.840", "H 1.768 1.827 3.627", "H 2.425 2.870 2.336", "H 0.668 2.842 2.650", "H 3.096 -0.726 2.235", "H 2.711 -1.047 0.522", "H 3.762 0.328 0.958", "H -2.313 3.015 -0.902", "H -1.048 3.755 0.117", "H -1.842 2.242 0.636", "H 0.989 3.627 -2.339", "H 1.288 2.041 -3.104", "H -0.273 2.870 -3.348"], "the reactants' complex": ["C -0.790 1.982 -3.209", "Si 0.181 1.865 -1.635", "C 1.514 3.146 -1.510", "O 0.898 0.377 -1.498", "Si 0.620 -1.246 -1.668", "C 2.256 -2.097 -1.813", "C -0.475 -1.573 -3.128", "O -0.138 -1.761 -0.284", "Si -1.418 -1.299 0.665", "C -2.899 -0.961 -0.402", "C -1.723 -2.623 1.918", "O -0.979 0.088 1.462", "Si -1.101 1.728 1.225", "C -2.811 2.285 1.671", "C 0.221 2.555 2.223", "O -0.875 2.026 -0.380", "O 2.856 -1.368 2.239", "O 0.803 -0.596 3.682", "O 3.105 0.616 0.534", "O 1.673 -3.500 1.273", "H -0.150 1.778 -4.082", "H -1.623 1.262 -3.215", "H -1.210 2.995 -3.320", "H 2.248 3.025 -2.322", "H 1.081 4.156 -1.587", "H 2.046 3.073 -0.549", "H 2.122 -3.189 -1.871", "H 2.764 -1.766 -2.733", "H 2.909 -1.873 -0.957", "H -0.008 -1.198 -4.054", "H -0.635 -2.658 -3.241", "H -1.457 -1.091 -3.017", "H -3.759 -0.669 0.221", "H -2.706 -0.151 -1.121", "H -3.177 -1.864 -0.970", "H -1.954 -3.579 1.420", "H -0.847 -2.775 2.567", "H -2.582 -2.351 2.553", "H -2.915 3.373 1.534", "H -3.031 2.050 2.725", "H -3.563 1.784 1.041", "H 0.064 2.392 3.301", "H 0.212 3.641 2.035", "H 1.216 2.167 1.957", "H 3.676 -1.523 2.729", "H 0.170 -0.332 2.990", "H 1.620 -0.892 3.164", "H 2.381 0.516 -0.107", "H 3.009 -0.158 1.180", "H 2.173 -2.711 1.665", "H 1.010 -3.075 0.701"], "saddle 1": ["C 3.783 -2.290 1.281", "Si 2.270 -1.248 1.536", "C 2.204 -0.466 3.218", "O 2.254 -0.037 0.410", "Si 1.566 0.244 -1.067", "C 1.997 -1.132 -2.235", "C 2.166 1.898 -1.654", "O -0.071 0.250 -0.884", "Si -1.159 0.834 0.251", "C -0.520 2.152 1.420", "C -2.955 0.690 -0.248", "O -1.125 -0.497 1.341", "Si -0.707 -2.072 1.344", "C -1.284 -2.834 2.939", "C -1.369 -2.981 -0.138", "O 0.950 -2.203 1.291", "O -1.252 2.685 -1.202", "O -1.761 2.104 -3.628", "O -3.155 4.210 -0.328", "O -1.457 -0.601 -3.206", "H 3.825 -3.113 2.014", "H 4.697 -1.684 1.395", "H 3.787 -2.728 0.270", "H 2.199 -1.237 4.006", "H 3.077 0.186 3.382", "H 1.294 0.144 3.327", "H 1.581 -0.946 -3.238", "H 3.091 -1.229 -2.330", "H 1.597 -2.092 -1.872", "H 1.923 2.687 -0.924", "H 3.259 1.889 -1.800", "H 1.693 2.161 -2.613", "H -1.304 2.898 1.625", "H 0.335 2.694 0.988", "H -0.202 1.710 2.376", "H -3.245 1.290 -1.118", "H -3.578 0.997 0.609", "H -3.190 -0.367 -0.449", "H -0.858 -2.297 3.803", "H -0.973 -3.889 3.006", "H -2.383 -2.797 3.021", "H -1.079 -4.044 -0.106", "H -2.469 -2.928 -0.170", "H -0.978 -2.546 -1.071", "H -0.399 3.138 -1.168", "H -1.554 2.357 -2.639", "H -2.657 2.430 -3.793", "H -2.378 3.636 -0.666", "H -2.872 5.124 -0.470", "H -0.970 -0.483 -2.366", "H -1.642 0.334 -3.466"], "intermediate 1": ["C 3.795 -1.996 1.081", "Si 2.275 -0.958 1.321", "C 2.189 -0.202 3.014", "O 2.278 0.264 0.207", "Si 1.583 0.512 -1.275", "C 2.104 -0.837 -2.441", "C 2.123 2.195 -1.848", "O -0.049 0.440 -1.123", "Si -1.203 1.210 -0.130", "C -0.539 2.410 1.173", "C -3.023 0.798 -0.422", "O -1.126 -0.189 1.091", "Si -0.700 -1.756 1.057", "C -1.296 -2.583 2.620", "C -1.322 -2.676 -0.440", "O 0.962 -1.909 1.042", "O -1.364 2.609 -1.350", "O -2.292 2.176 -3.758", "O -2.420 0.521 3.344", "O -1.341 -0.429 -3.475", "H 3.823 -2.829 1.803", "H 4.706 -1.392 1.222", "H 3.820 -2.421 0.064", "H 2.203 -0.986 3.789", "H 3.047 0.468 3.192", "H 1.264 0.384 3.134", "H 1.704 -0.666 -3.452", "H 3.203 -0.883 -2.511", "H 1.741 -1.817 -2.090", "H 1.829 2.971 -1.123", "H 3.218 2.237 -1.968", "H 1.662 2.440 -2.819", "H -1.387 2.964 1.614", "H 0.129 3.165 0.728", "H -0.004 1.911 1.993", "H -3.529 1.448 -1.151", "H -3.567 0.862 0.535", "H -3.115 -0.246 -0.760", "H -0.987 -3.641 2.642", "H -2.395 -2.548 2.697", "H -0.876 -2.089 3.512", "H -1.027 -3.738 -0.387", "H -2.422 -2.633 -0.500", "H -0.912 -2.252 -1.367", "H -0.541 3.107 -1.451", "H -1.959 2.362 -2.819", "H -3.254 2.269 -3.709", "H -1.940 0.263 2.509", "H -2.458 1.487 3.312", "H -0.867 -0.239 -2.637", "H -1.747 0.440 -3.692"], "saddle 2": ["C 2.203 3.384 0.011", "Si 1.085 2.063 0.682", "C 1.218 1.889 2.526", "O -0.460 2.465 0.272", "Si -1.987 1.832 0.239", "C -3.011 2.928 -0.852", "C -2.626 1.761 1.986", "O -1.924 0.338 -0.423", "Si -1.980 -1.281 -0.034", "C -2.463 -2.413 -1.445", "C -0.905 -1.770 1.424", "O 0.045 -1.406 -1.140", "Si 1.124 -0.252 -1.414", "C 2.777 -0.971 -1.926", "C 0.580 0.990 -2.706", "O 1.461 0.608 0.001", "O -3.543 -1.334 0.743", "O 2.884 -1.050 1.821", "O 2.654 -3.703 0.993", "O 0.902 -3.793 -1.042", "H 2.089 3.476 -1.081", "H 1.973 4.363 0.464", "H 3.258 3.148 0.228", "H 2.253 1.668 2.832", "H 0.906 2.823 3.022", "H 0.572 1.074 2.890", "H -2.597 2.958 -1.873", "H -3.037 3.959 -0.463", "H -4.048 2.559 -0.913", "H -2.580 2.759 2.454", "H -2.021 1.073 2.598", "H -3.673 1.418 2.015", "H -2.231 -1.946 -2.413", "H -1.896 -3.356 -1.398", "H -3.536 -2.657 -1.418", "H -1.459 -1.712 2.374", "H -0.546 -2.805 1.305", "H -0.020 -1.124 1.487", "H 3.174 -1.654 -1.158", "H 3.523 -0.174 -2.087", "H 2.682 -1.540 -2.866", "H 1.324 1.794 -2.831", "H -0.384 1.451 -2.446", "H 0.462 0.488 -3.682", "H -3.569 -0.898 1.606", "H 2.794 -1.974 1.493", "H 2.373 -0.504 1.189", "H 3.498 -4.012 0.631", "H 2.010 -3.768 0.234", "H 0.141 -4.350 -0.824", "H 0.533 -2.824 -1.081"], "the products' complex": ["C 3.131 2.397 -1.445", "Si 2.520 1.050 -0.327", "C 3.809 0.489 0.886", "O 1.191 1.631 0.467", "Si 0.220 1.483 1.803", "C 1.214 0.891 3.255", "C -0.551 3.147 2.092", "O -0.933 0.362 1.496", "Si -2.288 -0.045 0.613", "C -2.703 -1.802 1.094", "C -3.659 1.117 1.130", "O -0.215 -1.471 -1.965", "Si 1.273 -1.679 -1.296", "C 1.160 -2.338 0.441", "C 2.218 -2.815 -2.419", "O 2.053 -0.219 -1.263", "O -1.985 0.075 -0.973", "O -2.192 -3.105 -2.989", "O -0.751 2.326 -1.666", "O -3.841 -0.851 -2.601", "H 2.343 2.716 -2.145", "H 3.996 2.052 -2.034", "H 3.446 3.275 -0.857", "H 3.442 -0.347 1.501", "H 4.709 0.149 0.347", "H 4.103 1.310 1.559", "H 0.580 0.856 4.156", "H 2.063 1.562 3.458", "H 1.610 -0.121 3.076", "H -1.112 3.479 1.203", "H -1.250 3.110 2.943", "H 0.221 3.903 2.312", "H -1.888 -2.488 0.814", "H -2.870 -1.895 2.180", "H -3.619 -2.137 0.580", "H -3.406 2.160 0.877", "H -3.842 1.065 2.216", "H -4.601 0.863 0.614", "H 2.166 -2.483 0.867", "H 0.608 -1.643 1.091", "H 0.637 -3.308 0.456", "H 3.239 -2.981 -2.039", "H 1.719 -3.795 -2.494", "H 2.295 -2.392 -3.435", "H -0.902 -0.840 -1.529", "H -2.885 -2.412 -2.910", "H -1.396 -2.642 -2.642", "H -0.015 2.307 -1.030", "H -1.258 1.491 -1.441", "H -4.640 -0.996 -2.073", "H -3.166 -0.466 -1.956"]}, "run_times": ["search by a learned potential (OrbMol-v2) plus a model of solvation (51 atoms): 2,212 s on 32 vCPUs (AMD EPYC).", "convergence of saddles, with the descents to their ends, by B3LYP-D4 in C-PCM water, in PySCF, 2 runs (51 atoms): 2,154 to 3,087 s each on 32 vCPUs (AMD EPYC).", "relaxation of the lowest candidates by B3LYP-D4 in C-PCM water, in PySCF, 3 runs (51 atoms): 1,516 to 1,721 s each on 32 vCPUs (AMD EPYC).", "vibrations by B3LYP-D4 in C-PCM water, in PySCF, 19 runs (40 to 51 atoms): 730 to 2,238 s each on 32 vCPUs (AMD EPYC, Intel Xeon).", "search by a learned potential (OrbMol-v2) plus a model of solvation, 3 runs (11 to 43 atoms): 298 to 1,642 s each on 16 vCPUs (AMD EPYC).", "relaxation of the lowest candidates by B3LYP-D4 in C-PCM water, in PySCF, 2 runs (40 to 43 atoms): 754 to 1,139 s each on 16 vCPUs (AMD EPYC).", "relaxation of the lowest candidates by B3LYP-D4 in C-PCM water, in PySCF, 2 runs (3 to 11 atoms): 17 to 108 s each on 4 vCPUs (AMD EPYC).", "vibrations by B3LYP-D4 in C-PCM water, in PySCF, 2 runs (3 to 11 atoms): 7 to 101 s each on 4 vCPUs (AMD EPYC).", "search by a learned potential (OrbMol-v2) plus a model of solvation (3 atoms): 10 s on 4 vCPUs (AMD EPYC).", "def2-TZVPD single points in PySCF, in four functionals in SMD water, and in ωB97M-V also in C-PCM and a vacuum, 6 runs (43 to 51 atoms): 899 to 2,170 s each on 16 vCPUs (AMD EPYC).", "def2-TZVPD single points in PySCF, in four functionals in SMD water, and in ωB97M-V also in C-PCM and a vacuum (40 atoms): 1,308 s on 8 vCPUs (AMD EPYC).", "def2-TZVPD single points in PySCF, in four functionals in SMD water, and in ωB97M-V also in C-PCM and a vacuum, 2 runs (3 to 11 atoms): 18 to 74 s each on 4 vCPUs (AMD EPYC)."]}